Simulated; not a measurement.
{"formula": "Sr3MoN4", "space_group": "C2/c", "property": "effective masses", "method": {"name": "r²SCAN without spin–orbit coupling or phonons, as the bare bands' conductivity masses, averaged over each edge's carriers at 300 K", "program": "The DFT code and BoltzTraP2 26.3.1", "known_error": "We have no test on bands as narrow as its holes', whose masses depend strongly on the functional, and whose real carriers often hop as small polarons, while in our tests the electrons' masses of 12 semiconductors were 8% off HSE06's."}, "notes": ["A carrier's mass is the harmonic mean over directions.", "The distance to the next band is the least at one k-point, among the states within 0.1 eV of the edge.", "A density-of-states mass gives the effective density of states at 300 K, and can lie under the conductivity mass where a band isn't parabolic.", "The remaining notes are on the crystal's structure and ground state.", "The gap in r²SCAN is typically 20 to 30% too narrow, by our tests."], "structure": {"cell": {"a": 17.855, "b": 10.307, "c": 9.899, "beta": 98}, "sites": [["Sr", "4e", 0, 0.0136, 0.25], ["Sr", "8f", 0.0219, 0.3392, 0.588], ["Sr", "8f", 0.1537, 0.2344, 0.0998], ["Sr", "8f", 0.1773, 0.1279, 0.4542], ["Sr", "8f", 0.1859, 0.4651, 0.7983], ["Mo", "4e", 0, 0.3346, 0.25], ["Mo", "8f", 0.1758, 0.1479, 0.7882], ["N", "8f", 0.0505, 0.2224, 0.3776], ["N", "8f", 0.065, 0.4335, 0.1568], ["N", "8f", 0.0978, 0.2536, 0.8359], ["N", "8f", 0.1396, 0.0023, 0.6921], ["N", "8f", 0.2348, 0.2468, 0.684], ["N", "8f", 0.2396, 0.0947, 0.9432]], "relaxed_in": "r²SCAN", "starting_structure": "a measured one from the Crystallography Open Database"}, "values": {"electron_mass_mₑ": 1.2, "electron_masses_by_direction_mₑ": {"at 2° from the normal to the ab plane": 0.91, "at 2° from a": 1.3, "along b": 1.6}, "electron_density_of_states_mass_mₑ": 1.2, "effective_density_of_conduction_states_at_300_K_per_cm3": 3.2e+19, "conduction_bottom_at": "Γ", "distance_to_the_next_conduction_band_eV": 0.33, "hole_mass_mₑ": 14, "hole_masses_by_direction_mₑ": {"at 14° from a": 8.9, "along b": 18, "at 14° from the normal to the ab plane": 22}, "hole_density_of_states_mass_mₑ": 12, "effective_density_of_valence_states_at_300_K_per_cm3": 1e+21, "valence_top_at": "Γ", "distance_to_the_next_valence_band_eV": 0.0}, "ground_state": {"method": "r²SCAN", "program": "dft", "energy_above_hull_meV_per_atom": 0, "magnetic_order": "none"}, "notes_on_the_results": {"notes": ["The interpolation failed our checks on a uniform k-mesh of 72 points, so these masses are from one of 180, with any finer points near the band edges."]}, "run_times": {"this_property": ["r²SCAN single point with band energies, 14 runs (48 atoms, 18 k-points): from 15 s (bands at 1 k-point) to 3.5 min (bands at 380 k-points) on 16 vCPUs (AMD EPYC), summing to 25 min.", "BoltzTraP2, band interpolation and Boltzmann transport (48 atoms, 15 bands, 423 irreducible k-points): 6 s on 4 vCPUs (Intel Xeon).", "BoltzTraP2, band interpolation and Boltzmann transport (48 atoms, 15 bands, 1,182 irreducible k-points): 65 s on 32 vCPUs (AMD EPYC).", "Together these used 7.4 vCPU-hours."]}}